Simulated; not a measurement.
{"formula": "La2Pt8As", "space_group": "Amm2", "property": "electric field gradients and quadrupole couplings", "method": {"name": "r²SCAN", "program": "dft", "known_error": "In our tests on 74 crystals, 83 quadrupole couplings of various elements lay typically 10% from the measured ones, and within 25% four times in five, though small ones can be far off."}, "notes": ["The gradients are for atoms at rest. Vzz is the tensor's principal value of largest size. A coupling is the size of eQVzz/h, for the isotope's tabulated quadrupole moment Q (Stone, IAEA, INDC(NDS)-0833, 2021). A site's number counts its element's sites in the structure's order.", "Spin–orbit coupling is left out, which can move the gradients at and beside Pt. In our tests it moved some heavy elements' by next to nothing, and Bi's in Bi₂Se₃ by over half."], "caution": "Some of these results are doubtful; see the notes after them.", "values": {"sites": {"La": {"Vzz_1e21_V_per_m2": 6.0, "asymmetry": 0.85, "isotope": "139La", "quadrupole_coupling_size_MHz": 29.9, "highest_NQR_line_MHz": 5.91}, "Pt1": {"Vzz_1e21_V_per_m2": null}, "Pt2": {"Vzz_1e21_V_per_m2": null}, "Pt3": {"Vzz_1e21_V_per_m2": null}, "Pt4": {"Vzz_1e21_V_per_m2": null}, "Pt5": {"Vzz_1e21_V_per_m2": null}, "As": {"Vzz_1e21_V_per_m2": 5.97, "asymmetry": 0.07, "Vzz_axis": "along a", "isotope": "75As", "quadrupole_coupling_size_MHz": 44.9, "highest_NQR_line_MHz": 22.5}}}, "structure": {"cell": {"a": 4.289, "b": 17.724, "c": 5.511}, "sites": [["La", "4d", 0, 0.1253, 0], ["Pt", "2a", 0, 0, 0.487], ["Pt", "2b", 0.5, 0, 0.149], ["Pt", "4d", 0, 0.2024, 0.4951], ["Pt", "4e", 0.5, 0.1132, 0.4922], ["Pt", "4e", 0.5, 0.2484, 0.24], ["As", "2b", 0.5, 0, 0.7282]], "relaxed_in": "r²SCAN", "starting_structure": "a calculated one, made by putting other elements into a structure from the Materials Project or the Crystallography Open Database and relaxing it with the learned potential PET-OMat"}, "ground_state": {"method": "r²SCAN", "program": "dft", "energy_above_hull_meV_per_atom": 0, "magnetic_order": "none"}, "notes_on_the_results": {"notes": ["In 10²¹ V/m², Vzz comes out as +4.68 (asymmetry 0.76) at Pt1, −13.9 (asymmetry 0.04) at Pt2, −23.5 (asymmetry 0.23) at Pt3, +10.5 (asymmetry 0.77) at Pt4 and −18.7 (asymmetry 0.90) at Pt5. That isn't given as a value, since it's what is left of large parts that cancel, on which our codes have disagreed.", "By Löwdin's projections, As's p orbital along the axis of Vzz holds 1.18 electrons, and the two across it 1.20 each on average. These counts move charge from anions to cations, so they compare only between sites with like neighbours, and to about 0.03 electron. In our tests an imbalance of under 0.2 electron followed the gradient poorly.", "At La, a coarser mesh of k-points may change the gradient by up to a quarter, or by 0.04 × 10²¹ V/m² where it is small.", "Where the asymmetry is near 1, Vzz's sign and axis say little."]}, "run_times": {"this_property": ["r²SCAN single point with electric field gradients (11 atoms, 936 k-points): 34 s on 16 vCPUs (AMD EPYC).", "r²SCAN single point with electric field gradients (11 atoms, 432 k-points): 53 s on 4 vCPUs (AMD EPYC).", "r²SCAN single point (11 atoms, 432 k-points): 69 s on 4 vCPUs (AMD EPYC).", "Together these used 17 vCPU-minutes."]}}